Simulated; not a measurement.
{"property": "capture of carriers at a defect's level", "host": "monoclinic ZrO₂", "formula": "ZrO2", "space_group": "P2_1/c", "defect": "Li on a site of Zr", "symbol": "Li_Zr", "level": "(0/-1)", "series": ["Capture at the levels of Li_Zr in monoclinic ZrO₂", "Capture at the (0/-1) level of Li_Zr in monoclinic ZrO₂, alone and with a neighbouring defect", "Capture at the (0/-1) level of defects on a site of Zr in monoclinic ZrO₂", "Capture at the (0/-1) level of Li on a cation's site, in several hosts"], "method": "Every value is calculated by DFT, and not measured, in our plane-wave PAW DFT code. Each is under its method's name: the screened hybrid HSE06; DD-r²SCAN, which is r²SCAN with a share of 1/ε∞ = 0.206 of unscreened exact exchange; the middle-range hybrid HISS; or plain r²SCAN, whose gap is too narrow. The cell has 144 sites, on r²SCAN's lattice, with one mean-value k-point and smooth cutoffs centred on 510 eV (HSE06 and HISS) and 540 eV (DD-r²SCAN and r²SCAN). Each charge's start came from a search of many sites, shapes and spins in r²SCAN and HSE06. HSE06 relaxed those starts. To find two states that a downhill path joins, one charge's structure is then given the other charge and relaxed. Each method relaxed both states at those spins, and followed each along the line through the minima, with closed shells kept unpolarised. Lower electronic states were searched for at both minima's structures, and not at the other points. The points take a looser SCF tolerance than the default, which moved a test's energy by under 0.2 meV. Where the carrier leaves its orbital on the defect, the difference of the two curves is extended as a straight line. Levels have Kumagai and Oba's correction (Phys. Rev. B 89, 195205), and count from that method's own band edges. The ions beyond the cell are added, as a second vibration that a point charge displaces, to the relaxation energies, Huang–Rhys factors, light, barriers and cross-sections. Cross-sections follow Alkauskas, Yan and Van de Walle (Phys. Rev. B 90, 075202), on each method's anharmonic curves. All take HSE06's electron–phonon coupling with the bands within 26 meV of the edge, uncorrected for the cell's charge, and a point charge's Sommerfeld factor at HSE06's harmonic mean mass. That analysis is by our own code. There is no spin–orbit coupling, dispersion term, vibrational entropy or narrowing of the gap by vibrations.", "lab_check": {"result": "This kind missed most of the marks that were set before it was compared with measurements. Only its levels passed. The figures are HSE06's, mostly for Si, Ge and GaN, and no gate oxide or silicon nitride was checked.", "levels": "Passed in HSE06 and DD-r²SCAN, and missed in the other two. 55 of 57 were found, and missed by 0.13 eV on average (10% of the gap), and by up to 0.67. DD-r²SCAN's missed by 0.13, HISS's by 0.18 and r²SCAN's by 0.28. Differences within a host missed by 0.14 eV, which is 90% of their mean size, though those over 0.2 eV had the right sign in 93% of pairs. The only three in oxides (Ga₂O₃ and ZnO) were all about 0.4 eV too shallow (34 to 71% of their depth). HSE06's gaps of GaN and AlN are 8% too narrow, and the other hybrids' 5 to 16% too wide. Oxides' gaps may be further off.", "relaxation_energies": "Missed. 20 were too large by 0.17 eV on average (53% of the measured mean), as an offset and not a factor, and the other hybrids' were larger still. In GaN about 0.07 eV of that comes from how the measured ones are defined. Changes within a host were good to 28%, and those over 0.1 eV had the right sign in 96% of pairs. Ten phonon energies were 37% too low, largely as they leave out the ions beyond the cell.", "light": "Missed. All 16 energies were too low, by 0.45 eV on average (17%; DD-r²SCAN's missed by 12% and HISS's by 11%) and by up to 1.3 in ZnO, though changes over 0.2 eV within a host all had the right sign. Ten widths in GaN were within 11% on average, but their order was unreliable.", "cross_sections": "Missed badly. 30 of 44 got a value. The 16 that release under three times their relaxation energy were off by a median factor of 10, and by up to 10⁵. The other 14 were off by a median factor of about 6,000, and by up to 10¹⁰ or more, nearly all too low, as were all 7 at attractive centres.", "barriers": "Missed. The cross-sections' own had a value for only 11, which missed by 0.02 eV on average, or as much as their size. Of the 16 classical barriers on the curves, 8 were under 0.1 eV, and the rest were 0.12 to 2.3 eV. So a high barrier or a small cross-section here doesn't show that the real capture is slow."}, "known_error": "A random sample, of 69 levels of 25 defects, was repeated in HSE06 in a cell about twice as large, at one k-point. In gaps over 2 eV the levels moved by 0.3% of the gap on average, the relaxation energies by 1.5% of their mean and the barriers by 5% of theirs. In narrower gaps those were 1.3%, 7% and 27%, the last mostly in a few cases. Cross-sections typically moved under twofold, but at worst by over 10⁵ (in Ge). By the later, fuller set of those repeats, about one in nine distances between the minima, and one in seven Huang–Rhys factors, moved by 10% or more. Searching 26 crossings in all coordinates changed their barriers by about 20% of their mean, and lowered 5 by over 0.1 eV. In a small cell, VASP's HSE06 repeated 172 sums of the two relaxation energies to 0.3% of their mean in the wider gaps, and to 0.5% in the narrower. In one more it ended in another electronic state, and was 55% higher. A barrier that rests on an extended curve is rough. Searching 47 defects again, with three times the random moves, found a state that was over 0.1 eV lower at 5 of their 154 stable charges (3%), all in oxides.", "definitions": "Q is the mass-weighted distance along the straight line from the higher charge's minimum (x = 0) to the lower's (x = 1). A charge's relaxation energy is its energy at the other's structure above its own minimum. Its phonon energy is from the cell's curvature along Q about that minimum, and its Huang–Rhys factor counts the phonons in its relaxation. A barrier on the curves is the least classical energy at which the two states meet, with the carrier at its band's edge. Tunnelling or a crossing off the line can make a real activation energy far lower, and a repulsive centre's field adds to it. Marcus's is (released − λ)²/4λ, for the mean relaxation energy λ, where the two are within twofold. A capture is inverted if it releases more than the final charge's relaxation energy. Light's energies are vertical ones, between the level and that band's edge. They're given where they lie in the gap and both charges keep the carrier on the defect, and don't show that it glows. A width is at half height, for a Gaussian. It takes one vibration along the line for all those in the cell, and so is narrower than they would give wherever soft and stiff ones both take part. A cross-section is for direct capture by many phonons alone, into one final structure, and is the coefficient over √(3kT/m), with the density-of-states mass. It leaves out capture through excited or hydrogen-like states, other vibrations, Auger capture and light, so a real one can be far larger. The carrier is taken to be in its band, though many oxides trap holes by themselves. A host's atom between the sites, with an empty site beside it, has sometimes just swung aside by about 1 Å, with its bonds whole. A small v is a vacancy.", "notes_with_values_in_HSE06_unless_they_name_another_method": ["In this host HSE06 traps a hole with no defect, about 0.18 eV from its band's edge. So a defect binds one only by as much as its level is deeper than that."], "band_gap_eV": {"HSE06": 5.29, "DD-r²SCAN": 6.01, "HISS": 6.14, "r²SCAN": 4.15}, "level_above_valence_band_eV": {"HSE06": 1.61, "DD-r²SCAN": 1.93, "HISS": 2.09, "r²SCAN": 0.83}, "distance_between_the_minima_u½Å": {"HSE06": 2.99, "DD-r²SCAN": 3.0, "HISS": 2.96, "r²SCAN": 2.85}, "longest_move_of_an_atom_Å": {"HSE06": 0.3, "DD-r²SCAN": 0.32, "HISS": 0.31, "r²SCAN": 0.33}, "part_of_each_relaxation_energy_from_ions_beyond_the_cell_eV": 0.27, "states": [{"charge": 0, "net_spin_μB": 1, "structure_in_HSE06": "One Li lies 0.66 Å from a 7-fold site of Zr, with 3 O at 1.90 to 2.00 Å. One O lies between the sites, with 1 O at 1.30 Å and 1 Zr at 2.38 Å. A 3-fold site of O is empty, 2.57 Å from the Li and 1.03 Å from the O. Those two atoms are 2.49 Å apart.", "relaxation_is_a_rough_one_from_an_extended_curve_in": "r²SCAN", "relaxation_energy_eV": {"HSE06": 1.43, "DD-r²SCAN": 1.49, "HISS": 1.71, "r²SCAN": 1.14}, "phonon_energy_meV": {"HSE06": 35, "DD-r²SCAN": 36, "HISS": 38, "r²SCAN": 31}, "Huang_Rhys_factor": {"HSE06": 36.0, "DD-r²SCAN": 37.0, "HISS": 41.0, "r²SCAN": 31.0}}, {"charge": -1, "net_spin_μB": 0, "structure_in_HSE06": "One Li lies 0.39 Å from a 7-fold site of Zr, with 5 O at 1.94 to 2.33 Å. Of the host's other atoms, these have drawn together: O–O from 2.80 to 1.45 Å. Of the host's other atoms, these have drawn apart: Zr–O from 2.16 to 3.01 Å.", "relaxation_energy_eV": {"HSE06": 1.59, "DD-r²SCAN": 1.63, "HISS": 1.72, "r²SCAN": 1.36}, "phonon_energy_meV": {"HSE06": 36, "DD-r²SCAN": 37, "HISS": 38, "r²SCAN": 34}, "Huang_Rhys_factor": {"HSE06": 40.0, "DD-r²SCAN": 40.0, "HISS": 41.0, "r²SCAN": 35.0}}], "electron_capture": {"reaction": "Li_Zr(0) + e⁻ → Li_Zr(-1)", "centre": "neutral", "energy_released_eV": {"HSE06": 3.68, "DD-r²SCAN": 4.08, "HISS": 4.04, "r²SCAN": 3.32}, "Marcus's_barrier_eV": {"HSE06": 0.78, "DD-r²SCAN": 1.01, "HISS": 0.79, "r²SCAN": 0.86}, "emitted_light_eV": {"HSE06": 2.09, "DD-r²SCAN": 2.45, "HISS": 2.32, "r²SCAN": 1.96}, "its_width_at_0_K_eV": {"HSE06": 0.6, "DD-r²SCAN": 0.61, "HISS": 0.64, "r²SCAN": 0.57}, "absorbed_light_that_frees_the_carrier_eV": {"HSE06": 5.11, "DD-r²SCAN": 5.57, "HISS": 5.75}, "direct_multiphonon_cross_section_at_300_K_cm²": {"HSE06": 4.7e-23, "DD-r²SCAN": "under 1e-24", "HISS": 4.8e-24, "r²SCAN": 1.1e-22}, "in_HSE06": {"coupling_eV_per_u½Å": 0.014, "coupling_taken_at": "Li_Zr(-1)", "Sommerfeld_factor_at_300_K": 1.0, "coefficient_at_300_K_cm³_per_s": 3.1e-16, "cross_section_cm²": {"150 K": 2.6e-24, "450 K": 8.9e-22}, "its_activation_energy_near_300_K_eV": 0.16}}, "hole_capture": {"reaction": "Li_Zr(-1) + h⁺ → Li_Zr(0)", "centre": "attractive", "energy_released_eV": {"HSE06": 1.61, "DD-r²SCAN": 1.93, "HISS": 2.09, "r²SCAN": 0.83}, "barrier_rests_on_an_extended_curve_in": "HSE06, DD-r²SCAN, HISS and r²SCAN", "barrier_on_the_curves_eV": {"HSE06": 0.01, "DD-r²SCAN": 0.05, "HISS": 0.03, "r²SCAN": 0.02}, "Marcus's_barrier_eV": {"HSE06": 0.0, "DD-r²SCAN": 0.02, "HISS": 0.02, "r²SCAN": 0.04}, "emitted_light_eV": {"HSE06": 0.18, "DD-r²SCAN": 0.44, "HISS": 0.39}, "absorbed_light_that_frees_the_carrier_eV": {"HSE06": 3.2, "DD-r²SCAN": 3.56, "HISS": 3.82, "r²SCAN": 2.19}, "doubts_on_the_cross_section": "A value over 1.3e-14 cm² passes what s-wave scattering allows at 300 K, so it only shows that the capture is very fast.", "direct_multiphonon_cross_section_at_300_K_cm²": {"HSE06": 8.6e-13, "DD-r²SCAN": 3e-13, "HISS": 4.4e-13, "r²SCAN": 3.7e-13}, "its_range_among_the_hybrids_in_decades": 0.5, "in_HSE06": {"coupling_eV_per_u½Å": 0.047, "coupling_taken_at": "Li_Zr(0)", "Sommerfeld_factor_at_300_K": 13.0, "coefficient_at_300_K_cm³_per_s": 5.5e-06, "cross_section_cm²": {"150 K": 1.7e-12, "450 K": 5.5e-13}, "its_activation_energy_near_300_K_eV": -0.03}}, "agreement_between_methods": {"the_level_lies": {"in the gap's lower half": "HSE06, DD-r²SCAN, HISS and r²SCAN"}, "the_lower_barrier_on_the_curves_is": {"the hole's": "HSE06, DD-r²SCAN, HISS and r²SCAN"}, "the_electron's_capture_is": {"inverted": "HSE06, DD-r²SCAN, HISS and r²SCAN"}, "the_hole's_capture_is": {"inverted": "HSE06, DD-r²SCAN and HISS", "not inverted": "r²SCAN"}, "range_of_λ_among_the_hybrids_as_percent_of_its_mean": 13}, "atoms_in_HSE06": {"orbital_that_takes_the_carrier": "By Löwdin's projections at x = 0.5 and one k-point, which can make like atoms differ, it has 43% on O1 (mostly p) and 37% on O2 (mostly p), and 1% on the half of the atoms that is furthest from the defect.", "bonds_and_near_distances_that_change_most_Å_from_0_to_-1": ["Li1–O1 2.485 → 2.091", "O5–Li1 1.996 → 2.237", "Zr1–O1 2.384 → 2.171", "O2–Li1 2.517 → 2.325", "Zr2–O1 3.189 → 3.012", "Zr1–O2 3.185 → 3.011"], "columns": "atom | place at x = 0, in Å from the defect's middle | move to x = 1, in Å | moments at x = 0 and 1, in μB | Bader charges likewise", "nearest_atoms": ["Li1 | -0.73 1.47 0.12 | 0.08 -0.28 -0.05 | 0.01 0.00 | 0.91 0.91", "O1 | 0.29 -0.77 0.45 | 0.12 0.16 -0.23 | 0.48 0.00 | -0.38 -0.73", "O2 | 0.28 -0.26 1.65 | 0.04 0.00 -0.03 | 0.41 0.00 | -0.47 -0.77", "O3 | -1.49 2.41 -1.34 | 0.01 -0.03 0.00 | 0.00 0.00 | -1.39 -1.38", "O4 | 1.06 1.97 0.52 | -0.03 0.08 0.00 | 0.01 0.00 | -1.34 -1.31", "O5 | -1.92 2.45 1.39 | -0.02 0.00 0.01 | 0.00 0.00 | -1.39 -1.37", "Zr1 | 2.31 -1.84 -0.23 | -0.13 0.05 0.06 | 0.01 0.00 | 2.70 2.72", "Zr2 | -0.42 -1.41 -2.60 | 0.00 0.02 0.03 | 0.00 0.00 | 2.70 2.70", "O6 | 1.35 -2.35 -2.03 | -0.02 0.00 0.00 | 0.00 0.00 | -1.36 -1.36", "O7 | -1.83 -0.33 -1.58 | -0.05 -0.01 -0.02 | 0.01 0.00 | -1.36 -1.36", "O8 | 1.00 -3.29 0.45 | -0.01 -0.06 0.01 | 0.03 0.00 | -1.32 -1.33", "O9 | 0.84 0.13 -3.15 | 0.00 0.01 0.00 | 0.00 0.00 | -1.35 -1.35", "O10 | 2.91 -0.30 1.11 | 0.03 0.01 0.02 | 0.00 0.00 | -1.38 -1.38", "O11 | -2.40 -0.40 1.30 | 0.00 0.01 -0.04 | 0.00 0.00 | -1.36 -1.36", "O12 | 0.49 -2.49 3.08 | 0.00 -0.06 0.04 | 0.02 0.00 | -1.33 -1.34"]}, "curves_in_HSE06": {"columns": "x | Q in u½Å | the cell's energy in eV above its own minimum, of Li_Zr(0) | of Li_Zr(-1). Brackets mark a point that the curve leaves out, as one charge's electrons are changing their state there or before it, and a dash one that wasn't obtained.", "points": ["-1.42 | -4.25 | 2.583 | 6.612", "-1.03 | -3.08 | 1.390 | 4.893", "-0.67 | -2.00 | 0.596 | 3.453", "-0.33 | -0.98 | 0.143 | 2.257", "0.00 | 0.00 | 0.000 | 1.320", "0.25 | 0.75 | 0.083 | 0.756", "0.50 | 1.50 | 0.325 | 0.341", "0.75 | 2.25 | 0.704 | 0.087", "1.00 | 2.99 | 1.160 | 0.000", "1.32 | 3.95 | (1.587) | 0.144", "1.65 | 4.94 | – | 0.603", "1.99 | 5.95 | – | 1.400", "2.34 | 7.02 | – | 2.592"]}, "host_crystal": {"primitive_cell_Å": ["5.1534 0.0000 -0.0098", "0.0000 5.2249 0.0000", "-0.8617 0.0000 5.2606"], "supercell_matrix": [[-1, -2, -1], [1, -2, 1], [-2, 1, 1]], "nearest_image_Å": 12.5, "means_over_directions_in_r²SCAN": {"optical_permittivity": 4.86, "static_permittivity": 20.1, "mean_longitudinal_optical_phonon_meV": 87}, "masses_of_one_band_and_valley_in_HSE06": {"electron": {"density_of_states": 3.1, "harmonic_mean": 1.4}, "hole": {"density_of_states": 3.3, "harmonic_mean": 2.6}}}, "run_times": ["HSE06 relaxation and search for lower electronic states in our DFT code, 3 runs (144 atoms): 25 to 34 s each on one H200.", "HSE06 in our DFT code: both charges' relaxations, the points of both curves, and the searches for lower electronic states (144 atoms): 152 s on one H200.", "HSE06 relaxation of the perfect supercell, and band edges in the primitive cell, in our DFT code (144 atoms): 16 s on one H200.", "HSE06 electron–phonon couplings with the band edges in our DFT code (144 atoms): 124 s on one H200.", "DD-r²SCAN in our DFT code: both charges' relaxations, the points of both curves, and the searches for lower electronic states (144 atoms): 232 s on one H200.", "DD-r²SCAN relaxation of the perfect supercell, and band edges in the primitive cell, in our DFT code (144 atoms): 24 s on one H200.", "HISS in our DFT code: both charges' relaxations, the points of both curves, and the searches for lower electronic states (144 atoms): 291 s on one H200.", "HISS relaxation of the perfect supercell, and band edges in the primitive cell, in our DFT code (144 atoms): 33 s on one H200.", "r²SCAN in our DFT code: both charges' relaxations, the points of both curves, and the searches for lower electronic states (144 atoms): 401 s on 32 vCPUs (AMD EPYC).", "r²SCAN relaxation of the perfect supercell, and band edges in the primitive cell, in our DFT code (144 atoms): 12 s on 32 vCPUs (AMD EPYC)."]}